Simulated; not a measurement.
{"material": "In₀.₂₅Ga₀.₇₅N/In₀.₁₈₇₅Al₀.₃₁₂₅Ga₀.₅N on In₀.₂₅Ga₀.₇₅N(0001)", "family": "junctions of wurtzite nitrides and oxides", "design": {"substrate": "In0.25Ga0.75N", "face": "0001", "first": "In0.25Ga0.75N", "second": "In0.1875Al0.3125Ga0.5N"}, "junction": "In₀.₂₅Ga₀.₇₅N/In₀.₁₈₇₅Al₀.₃₁₂₅Ga₀.₅N on In₀.₂₅Ga₀.₇₅N(0001)", "substrate": "In0.25Ga0.75N", "face": "0001", "method": "VASP. Each layer is strained to the substrate's lattice and relaxed in r²SCAN+rVV10. Its band edges are HSE06's, plus the shift that spin–orbit coupling gives the valence edge in r²SCAN. A superlattice of the two, relaxed in r²SCAN, lines them up. An alloy's conduction edge is the centre of its lowest unfolded valley.", "check_against_measurements": {"summary": "Against ten measured wurtzite junctions, all with GaN or ZnO as one side, changes in the barrier for holes were worse than predicting none. That comes from ScAlN on GaN, which missed a second-hand value (Jin et al., 2020, as quoted by Lonergan et al., 2026) by 0.79 eV. Our DFT code gives the same barrier within 0.01, and the cause is unchecked. Scandium was left out of these rules after that was seen. The other nine missed by 0.07 on average, where their measured barriers average only 0.11 and none is over 0.25, so they miss the bar too. Of four barriers for electrons, two came out at about half the measured value, and one at over twice it. Larger barriers are unchecked, and the gaps weren't scored.", "properties": {"barrier for electrons": {"bar": "missed, with only four measured junctions against the six needed, which were 0.18 eV off on barriers that average 0.33", "least_change_taken_as_resolved": "0.35 eV"}, "barrier for holes": {"bar": "missed, with an error in a change of 0.25 eV, or 0.09 without one junction with scandium, where predicting no change has 0.17 and the bar is half of that", "least_change_taken_as_resolved": "0.35 eV"}}, "failed": {"barrier for holes, counting one junction with scandium, which was then left out of the family": "an error in a change of 0.25 eV, against a bar of 0.09 and 0.17 for predicting no change"}}, "limits": "The atoms are at rest and the interfaces abrupt. Each layer is taken as coherent and uniform, whether or not it could be grown so. This method's gaps are mostly too small, by up to about 0.3 eV in cubic III–V compounds, 0.5 in cubic II–VI ones and 0.9 in ZnO, so it can close a narrow gap that is really open. On this polar face the layers' polarisation gives them fields. The barriers are the steps at the interfaces, without those. An alloy's small cell can split its top valence bands without any strain, which lifts its valence edge. The small cell also mixes the valleys, so the conduction edge can lie 0.3 eV above the cell's lowest level, and is then uncertain by about 0.1. The line-up is the mean over two cuts of the alloy's cell, of which the first is shown.", "definition": "A barrier is the step in energy that a carrier meets in passing from the first layer into the second, as the mean of the superlattice's two interfaces. For electrons it is the second layer's conduction edge less the first's, and for holes the first layer's valence edge less the second's.", "barriers_eV": {"HSE06": {"electrons": 0.467, "holes": 0.23}, "HSE06 with spin–orbit coupling": {"electrons": 0.467, "holes": 0.228}}, "alignment_as_calculated": "of type I, with both carriers in the first layer, though its smaller barrier is near enough to zero for the method's error to change the type", "fields_along_0001_in_the_superlattices_layers_MV_per_cm": [-2.3, 2.3], "first_layer": {"material": "In0.25Ga0.75N", "cell": "one special quasirandom structure of 32 atoms", "unstrained_a_by_Vegards_law_A": 3.272, "mean_strain_in_plane_percent": 0.0, "strain_along_growth_axis_percent": 0.14, "mean_tensile_stress_in_plane_GPa": 0.1, "mean_bond_lengths_A": {"Ga–N": 1.967, "In–N": 2.114}, "band_gap_eV": {"HSE06": 2.257, "HSE06 with spin–orbit coupling": 2.259}, "HSE06_valleys_above_conduction_edge_eV": {"Γ": [0.0], "U": [2.63, 2.64, 2.65], "M": [3.64, 3.66, 3.65], "K": [3.77]}, "r2SCAN_splitting_of_top_two_valence_bands_by_strain_and_the_cells_low_symmetry_eV": 0.051, "structure_before_relaxing": {"cell_A": [[6.544, 0.0, 0.0], [-3.272, 5.667, 0.0], [0.0, 0.0, 10.628]], "symbols": ["In", "N", "Ga", "N", "Ga", "N", "Ga", "N", "Ga", "N", "In", "N", "Ga", "N", "Ga", "N", "Ga", "N", "Ga", "N", "In", "N", "Ga", "N", "Ga", "N", "Ga", "N", "In", "N", "Ga", "N"], "positions_A": [[-0.0, 1.889, 1.328], [-0.0, 1.889, 3.321], [1.636, 0.945, 3.986], [1.636, 0.945, 0.664], [-0.0, 1.889, 6.642], [-0.0, 1.889, 8.635], [1.636, 0.945, 9.3], [1.636, 0.945, 5.978], [-1.636, 4.723, 1.328], [-1.636, 4.723, 3.321], [-0.0, 3.778, 3.986], [-0.0, 3.778, 0.664], [-1.636, 4.723, 6.642], [-1.636, 4.723, 8.635], [-0.0, 3.778, 9.3], [-0.0, 3.778, 5.978], [3.272, 1.889, 1.328], [3.272, 1.889, 3.321], [4.908, 0.945, 3.986], [4.908, 0.945, 0.664], [3.272, 1.889, 6.642], [3.272, 1.889, 8.635], [4.908, 0.945, 9.3], [4.908, 0.945, 5.978], [1.636, 4.723, 1.328], [1.636, 4.723, 3.321], [3.272, 3.778, 3.986], [3.272, 3.778, 0.664], [1.636, 4.723, 6.642], [1.636, 4.723, 8.635], [3.272, 3.778, 9.3], [3.272, 3.778, 5.978]]}, "structure_after_relaxing": {"cell_A": [[6.544, 0.0, 0.0], [-3.272, 5.667, 0.0], [0.0, 0.0, 10.643]], "symbols": ["In", "N", "Ga", "N", "Ga", "N", "Ga", "N", "Ga", "N", "In", "N", "Ga", "N", "Ga", "N", "Ga", "N", "Ga", "N", "In", "N", "Ga", "N", "Ga", "N", "Ga", "N", "In", "N", "Ga", "N"], "positions_A": [[0.012, 1.883, 1.294], [0.015, 1.793, 3.398], [1.621, 0.921, 3.988], [1.738, 0.889, 0.604], [-0.008, 1.861, 6.677], [-0.01, 1.872, 8.688], [1.643, 0.928, 9.309], [1.544, 0.877, 5.967], [-1.636, 4.743, 1.286], [-1.716, 4.792, 3.23], [-0.014, 3.8, 4.013], [-0.011, 3.891, 0.624], [-1.661, 4.719, 6.676], [-1.665, 4.717, 8.661], [-0.02, 3.787, 9.308], [-0.091, 3.723, 6.143], [3.264, 1.872, 1.325], [3.263, 1.88, 3.324], [4.926, 0.941, 3.946], [4.806, 0.901, 0.65], [3.277, 1.901, 6.635], [3.271, 1.901, 8.776], [4.889, 0.943, 9.361], [5.008, 0.993, 5.886], [1.631, 4.736, 1.285], [1.719, 4.778, 3.251], [3.289, 3.803, 3.889], [3.276, 3.77, 0.708], [1.68, 4.727, 6.695], [1.649, 4.718, 8.824], [3.279, 3.774, 9.394], [3.385, 3.842, 5.835]]}}, "second_layer": {"material": "In0.1875Al0.3125Ga0.5N", "cell": "one special quasirandom structure of 32 atoms", "unstrained_a_by_Vegards_law_A": 3.224, "mean_strain_in_plane_percent": 1.49, "strain_along_growth_axis_percent": -0.8, "mean_tensile_stress_in_plane_GPa": 5.6, "mean_bond_lengths_A": {"Al–N": 1.923, "Ga–N": 1.975, "In–N": 2.12}, "band_gap_eV": {"HSE06": 2.954, "HSE06 with spin–orbit coupling": 2.954}, "HSE06_valleys_above_conduction_edge_eV": {"Γ": [0.0], "U": [2.33, 2.27, 2.32], "M": [2.93, 2.93, 3.05], "K": [3.28]}, "r2SCAN_splitting_of_top_two_valence_bands_by_strain_and_the_cells_low_symmetry_eV": 0.058, "structure_before_relaxing": {"cell_A": [[6.544, 0.0, 0.0], [-3.272, 5.667, 0.0], [0.0, 0.0, 10.338]], "symbols": ["In", "N", "Ga", "N", "Ga", "N", "Al", "N", "Al", "N", "Ga", "N", "Al", "N", "Ga", "N", "Al", "N", "Ga", "N", "Ga", "N", "In", "N", "Al", "N", "Ga", "N", "In", "N", "Ga", "N"], "positions_A": [[-0.0, 1.889, 1.292], [-0.0, 1.889, 3.231], [1.636, 0.945, 3.877], [1.636, 0.945, 0.646], [-0.0, 1.889, 6.461], [-0.0, 1.889, 8.4], [1.636, 0.945, 9.046], [1.636, 0.945, 5.815], [-1.636, 4.723, 1.292], [-1.636, 4.723, 3.231], [-0.0, 3.778, 3.877], [-0.0, 3.778, 0.646], [-1.636, 4.723, 6.461], [-1.636, 4.723, 8.4], [-0.0, 3.778, 9.046], [-0.0, 3.778, 5.815], [3.272, 1.889, 1.292], [3.272, 1.889, 3.231], [4.908, 0.945, 3.877], [4.908, 0.945, 0.646], [3.272, 1.889, 6.461], [3.272, 1.889, 8.4], [4.908, 0.945, 9.046], [4.908, 0.945, 5.815], [1.636, 4.723, 1.292], [1.636, 4.723, 3.231], [3.272, 3.778, 3.877], [3.272, 3.778, 0.646], [1.636, 4.723, 6.461], [1.636, 4.723, 8.4], [3.272, 3.778, 9.046], [3.272, 3.778, 5.815]]}, "structure_after_relaxing": {"cell_A": [[6.544, 0.0, 0.0], [-3.272, 5.667, 0.0], [0.0, 0.0, 10.346]], "symbols": ["In", "N", "Ga", "N", "Ga", "N", "Al", "N", "Al", "N", "Ga", "N", "Al", "N", "Ga", "N", "Al", "N", "Ga", "N", "Ga", "N", "In", "N", "Al", "N", "Ga", "N", "In", "N", "Ga", "N"], "positions_A": [[0.043, 1.885, 1.284], [0.009, 1.884, 3.406], [1.644, 0.921, 3.898], [1.78, 0.864, 0.565], [0.007, 1.908, 6.422], [0.134, 1.931, 8.41], [1.659, 0.943, 8.999], [1.642, 0.887, 5.861], [-1.618, 4.739, 1.247], [-1.637, 4.739, 3.157], [-0.039, 3.789, 3.865], [-0.003, 3.923, 0.666], [-1.642, 4.71, 6.457], [-1.647, 4.757, 8.385], [-0.006, 3.794, 9.049], [-0.147, 3.76, 5.812], [3.255, 1.867, 1.299], [3.238, 1.882, 3.205], [4.881, 0.957, 3.851], [4.781, 0.869, 0.83], [3.26, 1.917, 6.422], [3.139, 1.947, 8.374], [4.89, 0.965, 9.046], [4.896, 1.059, 5.813], [1.62, 4.716, 1.311], [1.626, 4.707, 3.24], [3.298, 3.771, 3.805], [3.281, 3.768, 0.744], [1.651, 4.695, 6.402], [1.651, 4.606, 8.516], [3.28, 3.767, 9.095], [3.425, 3.748, 5.758]]}}, "superlattice_before_relaxing": {"cell_A": [[6.544, 0.0, 0.0], [-3.272, 5.667, 0.0], [0.0, 0.0, 31.484]], "symbols": ["In", "N", "Ga", "N", "Ga", "N", "Ga", "N", "Ga", "N", "In", "N", "Ga", "N", "Ga", "N", "Ga", "N", "Ga", "N", "In", "N", "Ga", "N", "Ga", "N", "Ga", "N", "In", "N", "Ga", "N", "In", "N", "Ga", "N", "Ga", "N", "In", "N", "Ga", "N", "Ga", "N", "Ga", "N", "Ga", "N", "In", "N", "Ga", "N", "Ga", "N", "Al", "N", "Al", "N", "Ga", "N", "Al", "N", "Ga", "N", "Al", "N", "Ga", "N", "Ga", "N", "In", "N", "Al", "N", "Ga", "N", "In", "N", "Ga", "N", "In", "N", "Ga", "N", "Al", "N", "Ga", "N", "Al", "N", "Ga", "N", "Al", "N", "Ga", "N"], "positions_A": [[0.012, 1.883, 1.294], [0.015, 1.793, 3.398], [1.621, 0.921, 3.988], [1.738, 0.889, 0.604], [-0.008, 1.861, 6.677], [-0.01, 1.872, 8.688], [1.643, 0.928, 9.309], [1.544, 0.877, 5.967], [-1.636, 4.743, 1.286], [-1.716, 4.792, 3.23], [-0.014, 3.8, 4.013], [-0.011, 3.891, 0.624], [-1.661, 4.719, 6.676], [-1.665, 4.717, 8.661], [-0.02, 3.787, 9.308], [-0.091, 3.723, 6.143], [3.264, 1.872, 1.325], [3.263, 1.88, 3.324], [4.926, 0.941, 3.946], [4.806, 0.901, 0.65], [3.277, 1.901, 6.635], [3.271, 1.901, 8.776], [4.889, 0.943, 9.361], [5.008, 0.993, 5.886], [1.631, 4.736, 1.285], [1.719, 4.778, 3.251], [3.289, 3.803, 3.889], [3.276, 3.77, 0.708], [1.68, 4.727, 6.695], [1.649, 4.718, 8.824], [3.279, 3.774, 9.394], [3.385, 3.842, 5.835], [0.012, 1.883, 11.937], [0.015, 1.793, 14.042], [1.621, 0.921, 14.632], [1.738, 0.889, 11.247], [-1.636, 4.743, 11.93], [-1.716, 4.792, 13.873], [-0.014, 3.8, 14.656], [-0.011, 3.891, 11.268], [3.264, 1.872, 11.968], [3.263, 1.88, 13.967], [4.926, 0.941, 14.589], [4.806, 0.901, 11.293], [1.631, 4.736, 11.929], [1.719, 4.778, 13.894], [3.289, 3.803, 14.533], [3.276, 3.77, 11.351], [0.043, 1.885, 17.249], [0.009, 1.884, 19.371], [1.644, 0.921, 19.863], [1.78, 0.864, 16.53], [0.007, 1.908, 22.387], [0.134, 1.931, 24.375], [1.659, 0.943, 24.964], [1.642, 0.887, 21.826], [-1.618, 4.739, 17.212], [-1.637, 4.739, 19.122], [-0.039, 3.789, 19.83], [-0.003, 3.923, 16.631], [-1.642, 4.71, 22.422], [-1.647, 4.757, 24.35], [-0.006, 3.794, 25.014], [-0.147, 3.76, 21.777], [3.255, 1.867, 17.264], [3.238, 1.882, 19.17], [4.881, 0.957, 19.816], [4.781, 0.869, 16.796], [3.26, 1.917, 22.387], [3.139, 1.947, 24.34], [4.89, 0.965, 25.012], [4.896, 1.059, 21.778], [1.62, 4.716, 17.276], [1.626, 4.707, 19.205], [3.298, 3.771, 19.77], [3.281, 3.768, 16.709], [1.651, 4.695, 22.367], [1.651, 4.606, 24.481], [3.28, 3.767, 25.06], [3.425, 3.748, 21.723], [0.043, 1.885, 27.596], [0.009, 1.884, 29.717], [1.644, 0.921, 30.209], [1.78, 0.864, 26.876], [-1.618, 4.739, 27.559], [-1.637, 4.739, 29.468], [-0.039, 3.789, 30.176], [-0.003, 3.923, 26.977], [3.255, 1.867, 27.61], [3.238, 1.882, 29.516], [4.881, 0.957, 30.162], [4.781, 0.869, 27.142], [1.62, 4.716, 27.623], [1.626, 4.707, 29.552], [3.298, 3.771, 30.117], [3.281, 3.768, 27.056]]}, "superlattice_after_relaxing": {"cell_A": [[6.544, 0.0, 0.0], [-3.272, 5.667, 0.0], [0.0, 0.0, 31.484]], "symbols": ["In", "N", "Ga", "N", "Ga", "N", "Ga", "N", "Ga", "N", "In", "N", "Ga", "N", "Ga", "N", "Ga", "N", "Ga", "N", "In", "N", "Ga", "N", "Ga", "N", "Ga", "N", "In", "N", "Ga", "N", "In", "N", "Ga", "N", "Ga", "N", "In", "N", "Ga", "N", "Ga", "N", "Ga", "N", "Ga", "N", "In", "N", "Ga", "N", "Ga", "N", "Al", "N", "Al", "N", "Ga", "N", "Al", "N", "Ga", "N", "Al", "N", "Ga", "N", "Ga", "N", "In", "N", "Al", "N", "Ga", "N", "In", "N", "Ga", "N", "In", "N", "Ga", "N", "Al", "N", "Ga", "N", "Al", "N", "Ga", "N", "Al", "N", "Ga", "N"], "positions_A": [[-0.004, 1.878, 1.241], [0.012, 1.79, 3.37], [1.616, 0.924, 3.977], [1.754, 0.888, 0.636], [-0.007, 1.863, 6.677], [-0.009, 1.87, 8.699], [1.638, 0.925, 9.328], [1.541, 0.878, 5.967], [-1.644, 4.743, 1.293], [-1.722, 4.788, 3.24], [-0.014, 3.793, 3.998], [-0.005, 3.913, 0.659], [-1.659, 4.72, 6.678], [-1.66, 4.715, 8.675], [-0.021, 3.779, 9.326], [-0.093, 3.722, 6.139], [3.267, 1.88, 1.331], [3.267, 1.886, 3.333], [4.931, 0.945, 3.946], [4.781, 0.887, 0.627], [3.273, 1.897, 6.64], [3.268, 1.892, 8.791], [4.893, 0.941, 9.367], [5.009, 0.996, 5.893], [1.638, 4.739, 1.298], [1.725, 4.779, 3.265], [3.289, 3.803, 3.907], [3.27, 3.774, 0.664], [1.672, 4.728, 6.697], [1.643, 4.714, 8.836], [3.279, 3.77, 9.388], [3.383, 3.841, 5.856], [0.003, 1.866, 11.998], [-0.002, 1.773, 14.14], [1.666, 0.91, 14.625], [1.728, 0.883, 11.28], [-1.65, 4.727, 11.947], [-1.743, 4.771, 13.902], [0.004, 3.827, 14.626], [-0.014, 3.873, 11.302], [3.267, 1.874, 11.965], [3.27, 1.889, 13.96], [4.876, 0.906, 14.627], [4.81, 0.896, 11.307], [1.641, 4.726, 11.925], [1.742, 4.77, 13.888], [3.268, 3.784, 14.609], [3.276, 3.763, 11.346], [0.006, 1.847, 17.2], [0.011, 1.884, 19.331], [1.654, 0.933, 19.831], [1.785, 0.846, 16.577], [0.016, 1.917, 22.376], [0.14, 1.939, 24.363], [1.658, 0.949, 24.97], [1.65, 0.897, 21.798], [-1.628, 4.728, 17.234], [-1.645, 4.742, 19.126], [-0.027, 3.794, 19.792], [0.006, 3.923, 16.753], [-1.635, 4.716, 22.4], [-1.642, 4.767, 24.333], [-0.007, 3.799, 25.015], [-0.139, 3.765, 21.746], [3.271, 1.862, 17.201], [3.268, 1.886, 19.119], [4.895, 0.968, 19.823], [4.765, 0.841, 16.59], [3.261, 1.92, 22.388], [3.14, 1.949, 24.338], [4.898, 0.975, 25.01], [4.9, 1.066, 21.775], [1.632, 4.725, 17.266], [1.649, 4.734, 19.187], [3.303, 3.771, 19.765], [3.271, 3.772, 16.636], [1.651, 4.7, 22.365], [1.651, 4.613, 24.477], [3.285, 3.775, 25.05], [3.425, 3.748, 21.715], [0.034, 1.896, 27.636], [-0.004, 1.893, 29.773], [1.672, 0.926, 30.193], [1.771, 0.872, 26.888], [-1.625, 4.739, 27.572], [-1.647, 4.731, 29.49], [-0.01, 3.83, 30.196], [-0.009, 3.926, 26.977], [3.257, 1.881, 27.604], [3.245, 1.903, 29.504], [4.85, 0.923, 30.165], [4.782, 0.879, 27.136], [1.624, 4.719, 27.604], [1.632, 4.706, 29.513], [3.266, 3.778, 30.161], [3.284, 3.776, 27.039]]}, "run_times": ["r²SCAN+rVV10 relaxation of a strained layer in VASP, 2 runs (32 atoms): 2,151 to 3,109 s each on 16 vCPUs (AMD EPYC, Intel Xeon).", "r²SCAN and HSE06 levels of a strained layer in VASP, 2 runs (32 atoms): 3,088 to 4,727 s each on 16 vCPUs (AMD EPYC).", "r²SCAN levels of a strained layer, without and with spin–orbit coupling, in VASP, 2 runs (32 atoms): 852 to 1,329 s each on 16 vCPUs (AMD EPYC, Intel Xeon).", "r²SCAN relaxation of the superlattice in VASP, 2 runs (96 atoms): 2,261 to 2,413 s each on 60 vCPUs (AMD EPYC)."]}